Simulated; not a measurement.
{"material": "amorphous SiO₂/largely crystalline HfO₂ with an oxide layer of 50% Ca and 50% La, at 3.6×10¹⁴ cations/cm²", "family": "thinner and thicker dipole layers between amorphous silica and largely crystalline hafnia", "design": {"dopant": "Ca", "codopant": "La", "share": 50, "cations": 4}, "added_cations_1e14_per_cm2": {"Ca": 1.81, "La": 1.81}, "method": "Learned potentials made this structure. NEP89 quenched the two films, and PET-MAD relaxed them, and then, with every mass set to 25 u, melted the middle of the stack at 5000 K, held it at 3200 K for 4.5 ps, cooled it to 1400 K in 9 ps and then to 100 K, and relaxed it. r²SCAN at 500 eV (PAW, Γ point, dipole correction) then relaxed it for up to 12 steps, towards 0.12 eV/Å. Atoms tagged 0 stayed where the potentials put them, and those tagged 2 moved as one body. The undoped stacks' and crystalline oxides' values were calculated beforehand in the DFT code, with the same PAW files. A threshold shift is the vacuum step of a blank, which is the same stack with a layer of HfO₂, less this stack's. The blank's layer has as many cations as this one. What HSE06 adds to the blank is taken from a blank with eight. No cell was tested for whether bonds still join the silica to the hafnia.", "check_against_measurements": "At this dose the method failed its check. With La, Al and Y, mean shifts from the blank were 0.165 V off, where predicting no shift gives 0.166, though the three came out in the measured order. From the stack with no layer, which wasn't the check's zero, they were 0.05 V off. The measured values were interpolated or scaled from other doses, and the other elements and quantities are unchecked at this one. No measured shift was compared for Ca. Measured with La alone, in other stacks: −55 mV for each 10¹⁴/cm² (Suarez-Segovia et al., IEEE Electron Device Letters), and −0.35 V from a cap of unknown dose (Sato et al., VLSI Symposium 2008).", "limits": "There is no silicon channel, gate metal or fixed charge, and the layer was put at the interface by hand. The potentials have no explicit long-range electrostatics. PET-MAD's energies favour large dipoles more than r²SCAN's do, so it probably exaggerates differences between layers. The slab's free faces can set its gap. The melt's height is fixed by an assumed volume for each oxide, which the added thickness mostly repeats.", "note": "This is one small glass. Its step scatters from glass to glass by 0.6 to 1.2 V, depending on the layer, so only the mean of many is a prediction. A state's shares are as the DFT code divides it among the atoms, and another division would give other shares.", "zero_of_the_shifts": "The blank only adds HfO₂ to HfO₂, which should shift nothing, yet its vacuum step lies 0.21 ± 0.05 V from that of the stack with no layer, for an unknown cause. So the zero of these shifts is unsure by about that much, and those from the blank were mostly more negative than the measured ones.", "threshold_shift_of_all_cells_V": {"mean": -0.35, "standard_error": 0.078, "cells": 127, "mean_from_the_stack_with_no_layer": -0.136}, "r2SCAN": {"vacuum_step_hafnia_less_silica_eV": -0.069, "slab_gap_eV": 3.717, "highest_filled_state_shares": {"O": 0.96, "Si": 0.0, "Hf": 0.04, "La": 0.0, "Ca": 0.0}, "lowest_empty_state_shares": {"O": 0.51, "Si": 0.04, "Hf": 0.41, "La": 0.04, "Ca": 0.01}, "threshold_shift_V": -1.774, "largest_force_left_eV_per_angstrom": 0.107, "dopants": {"Ca": {"effective_coordination_number": 5.02, "oxygen_bond_angstrom": 2.337, "share_of_its_oxygens_on_Si": 0.78, "share_of_its_oxygens_on_Hf": 0.44}, "La": {"effective_coordination_number": 5.78, "oxygen_bond_angstrom": 2.472, "share_of_its_oxygens_on_Si": 0.64, "share_of_its_oxygens_on_Hf": 0.55}}, "Si_O_Si_bridges": 40, "oxygens_on_one_Si": 15, "O_O_bonds": 0}, "structure_from_the_learned_potentials": {"cell_angstrom": [10.5, 10.5, 28.0], "elements": "O Si O Si O O O Si Si Si Si O O O O O O O Si O O O O O O O O Si Si O O O Si Si Si Si O O O O O Si O Si Si O O Si O O O Si Si Si O O Si O O O O O O O O O O Si Si O O Si O O O Hf Hf O O O O Hf Hf O O Hf O O O Hf Hf O Hf O O O O O O Hf Hf Hf O Hf Hf O O O O O O O O O Hf Hf Hf O O O O Hf Hf O O O Hf O O Hf O Hf Hf O Hf O O O O Hf O O O O La O Ca La O O Ca O O", "tags": "000111001000100001110011001000101100001100001110000111111100111110111110122111221122221221111121112222111211111111122221222222111121212122122222111111111", "positions_angstrom": [[5.39, 8.342, 5.896], [2.246, 3.444, 5.98], [2.34, 6.485, 7.964], [3.587, 8.533, 11.25], [8.906, 4.73, 10.739], [4.529, 1.235, 10.535], [1.194, 2.421, 5.263], [0.856, 8.887, 6.479], [8.133, 3.654, 9.795], [4.861, 2.137, 6.595], [2.404, 6.354, 6.335], [0.125, 1.775, 7.588], [9.558, 10.346, 10.501], [1.341, 10.381, 6.041], [5.27, 7.155, 8.212], [6.27, 3.005, 6.607], [5.158, 4.375, 8.455], [3.779, 3.59, 10.352], [2.089, 0.16, 12.957], [6.194, 1.427, 12.554], [3.773, 2.955, 5.688], [7.704, 4.504, 8.49], [8.576, 0.535, 12.853], [5.442, 5.563, 11.013], [3.962, 6.274, 5.966], [1.108, 8.76, 8.076], [2.427, 7.928, 10.26], [6.443, 4.4, 7.46], [5.823, 9.786, 6.51], [7.312, 9.922, 5.921], [7.024, 0.489, 10.18], [1.628, 7.661, 5.74], [5.18, 4.357, 10.069], [4.136, 5.822, 15.566], [0.986, 2.712, 8.568], [5.941, 8.342, 9.068], [6.418, 5.698, 6.468], [5.719, 9.681, 8.139], [3.079, 9.96, 11.881], [9.126, 8.527, 12.498], [4.353, 1.982, 8.146], [0.433, 1.247, 6.084], [5.031, 0.62, 6.036], [8.786, 10.09, 6.474], [9.594, 10.015, 12.085], [4.938, 8.693, 10.36], [3.978, 7.599, 12.49], [1.553, 7.498, 8.978], [9.752, 8.802, 6.211], [9.444, 0.815, 5.622], [1.853, 4.984, 5.645], [1.527, 2.686, 14.173], [0.034, 5.178, 10.299], [6.048, 1.495, 10.961], [0.593, 10.236, 12.57], [2.45, 10.187, 14.454], [7.062, 0.335, 13.455], [8.732, 2.182, 9.532], [0.121, 3.906, 9.215], [8.699, 10.322, 8.089], [7.283, 7.945, 9.812], [6.503, 3.151, 10.432], [2.935, 5.042, 16.372], [0.244, 6.596, 9.474], [1.98, 1.852, 9.574], [2.088, 3.343, 7.579], [0.981, 5.137, 11.532], [8.514, 0.548, 9.512], [3.581, 2.134, 9.567], [4.6, 5.351, 14.157], [8.343, 0.144, 17.351], [5.295, 6.881, 6.61], [8.195, 5.617, 17.23], [7.744, 0.501, 22.733], [7.415, 9.251, 20.92], [4.497, 5.827, 18.726], [6.279, 0.229, 16.959], [8.752, 3.734, 18.873], [10.184, 0.506, 22.682], [4.887, 9.258, 20.724], [9.869, 9.825, 15.241], [2.007, 3.564, 17.467], [1.053, 4.001, 21.209], [2.492, 4.0, 22.735], [4.934, 7.506, 22.682], [8.889, 5.752, 22.309], [5.983, 4.044, 19.063], [7.743, 4.001, 22.737], [2.166, 2.251, 20.921], [9.267, 1.252, 15.705], [9.357, 7.994, 14.498], [10.442, 2.284, 14.364], [6.914, 7.232, 17.116], [5.849, 0.561, 18.936], [2.493, 0.5, 22.735], [1.551, 4.257, 13.965], [5.944, 2.344, 17.063], [0.299, 0.872, 17.033], [7.416, 2.253, 20.922], [3.638, 5.751, 22.31], [3.639, 9.25, 22.309], [6.303, 4.003, 21.21], [0.475, 5.002, 16.854], [7.4, 3.786, 17.549], [9.99, 9.337, 17.33], [2.165, 9.251, 20.92], [2.854, 1.689, 18.024], [3.421, 7.304, 15.629], [8.186, 6.454, 14.028], [8.673, 8.049, 16.483], [4.323, 0.127, 16.344], [3.554, 4.029, 18.64], [8.529, 3.117, 16.007], [0.935, 4.081, 19.098], [4.718, 2.27, 18.679], [1.052, 0.501, 21.209], [8.889, 2.252, 22.31], [10.184, 4.007, 22.679], [10.138, 2.258, 20.725], [6.162, 7.207, 18.93], [7.744, 7.501, 22.734], [1.053, 7.502, 21.207], [8.889, 9.251, 22.309], [2.493, 7.5, 22.733], [10.137, 9.261, 20.723], [10.137, 5.76, 20.723], [1.694, 6.953, 16.801], [5.394, 5.825, 16.731], [6.11, 8.799, 16.286], [9.903, 5.339, 18.599], [2.166, 5.75, 20.92], [2.365, 0.376, 16.432], [6.303, 7.502, 21.209], [2.903, 6.863, 18.416], [6.302, 0.501, 21.208], [0.419, 6.965, 15.008], [7.416, 5.751, 20.923], [10.184, 7.506, 22.68], [0.046, 7.354, 18.218], [3.638, 2.25, 22.311], [4.888, 2.257, 20.726], [4.933, 4.005, 22.682], [4.934, 0.503, 22.681], [4.887, 5.76, 20.725], [9.815, 4.762, 14.706], [6.431, 9.367, 13.281], [4.454, 8.967, 14.556], [6.771, 7.301, 12.01], [7.213, 0.768, 15.014], [2.177, 2.341, 15.646], [3.024, 5.388, 12.505], [1.524, 9.052, 16.935], [2.203, 1.795, 12.977]]}, "structure_after_r2SCAN": {"cell_angstrom": [10.5, 10.5, 28.0], "elements": "O Si O Si O O O Si Si Si Si O O O O O O O Si O O O O O O O O Si Si O O O Si Si Si Si O O O O O Si O Si Si O O Si O O O Si Si Si O O Si O O O O O O O O O O Si Si O O Si O O O Hf Hf O O O O Hf Hf O O Hf O O O Hf Hf O Hf O O O O O O Hf Hf Hf O Hf Hf O O O O O O O O O Hf Hf Hf O O O O Hf Hf O O O Hf O O Hf O Hf Hf O Hf O O O O Hf O O O O La O Ca La O O Ca O O", "tags": "000111001000100001110011001000101100001100001110000111111100111110111110122111221122221221111121112222111211111111122221222222111121212122122222111111111", "positions_angstrom": [[5.39, 8.342, 5.896], [2.246, 3.444, 5.98], [2.34, 6.485, 7.964], [3.629, 8.422, 11.236], [8.883, 4.737, 10.717], [4.547, 1.247, 10.543], [1.194, 2.421, 5.263], [0.856, 8.887, 6.479], [8.126, 3.637, 9.789], [4.861, 2.137, 6.595], [2.404, 6.354, 6.335], [0.125, 1.775, 7.588], [9.584, 10.3, 10.459], [1.341, 10.381, 6.041], [5.27, 7.155, 8.212], [6.27, 3.005, 6.607], [5.158, 4.375, 8.455], [3.787, 3.6, 10.348], [2.17, 0.009, 12.876], [6.293, 1.375, 12.542], [3.773, 2.955, 5.688], [7.704, 4.504, 8.49], [8.648, 0.372, 12.819], [5.528, 5.563, 10.956], [3.962, 6.274, 5.966], [1.108, 8.76, 8.076], [2.447, 7.891, 10.238], [6.443, 4.4, 7.46], [5.823, 9.786, 6.51], [7.312, 9.922, 5.921], [7.03, 0.474, 10.153], [1.628, 7.661, 5.74], [5.196, 4.347, 10.065], [4.207, 5.453, 15.415], [0.986, 2.712, 8.568], [5.941, 8.342, 9.068], [6.418, 5.698, 6.468], [5.719, 9.681, 8.139], [3.194, 9.878, 11.808], [9.221, 8.376, 12.384], [4.353, 1.982, 8.146], [0.433, 1.247, 6.084], [5.031, 0.62, 6.036], [8.786, 10.09, 6.474], [9.671, 9.883, 12.02], [4.981, 8.614, 10.372], [3.936, 7.455, 12.463], [1.553, 7.498, 8.978], [9.752, 8.802, 6.211], [9.444, 0.815, 5.622], [1.853, 4.984, 5.645], [1.603, 2.46, 14.114], [0.013, 5.183, 10.292], [6.07, 1.47, 10.962], [0.687, 10.087, 12.442], [2.502, 9.968, 14.352], [7.111, 0.189, 13.374], [8.748, 2.172, 9.544], [0.121, 3.906, 9.215], [8.699, 10.322, 8.089], [7.335, 7.968, 9.724], [6.512, 3.126, 10.422], [3.052, 4.692, 16.293], [0.24, 6.594, 9.463], [1.986, 1.858, 9.572], [2.088, 3.343, 7.579], [0.906, 5.144, 11.562], [8.527, 0.533, 9.514], [3.589, 2.135, 9.576], [4.624, 4.938, 14.003], [8.417, -0.204, 17.245], [5.295, 6.881, 6.61], [8.276, 5.301, 17.012], [7.753, 0.134, 22.559], [7.424, 8.884, 20.746], [4.557, 5.467, 18.547], [6.356, -0.101, 16.839], [8.764, 3.427, 18.688], [10.193, 0.138, 22.508], [4.896, 8.89, 20.55], [9.966, 9.554, 15.12], [2.068, 3.236, 17.374], [1.062, 3.634, 21.035], [2.502, 3.632, 22.561], [4.943, 7.138, 22.508], [8.898, 5.384, 22.135], [6.02, 3.696, 18.884], [7.752, 3.634, 22.563], [2.175, 1.884, 20.747], [9.365, 0.949, 15.62], [9.481, 7.744, 14.385], [10.538, 2.005, 14.289], [6.987, 6.913, 16.939], [5.905, 0.22, 18.788], [2.502, 0.133, 22.561], [1.582, 4.03, 13.913], [6.007, 1.993, 16.906], [0.367, 0.569, 16.964], [7.425, 1.885, 20.748], [3.647, 5.383, 22.136], [3.648, 8.882, 22.134], [6.312, 3.635, 21.036], [0.567, 4.719, 16.711], [7.426, 3.486, 17.362], [10.063, 9.019, 17.262], [2.174, 8.884, 20.746], [2.904, 1.36, 17.911], [3.477, 6.93, 15.433], [8.248, 6.267, 13.872], [8.781, 7.747, 16.351], [4.375, -0.24, 16.267], [3.584, 3.685, 18.569], [8.604, 2.812, 15.865], [0.937, 3.732, 18.936], [4.774, 1.932, 18.527], [1.061, 0.134, 21.035], [8.898, 1.884, 22.136], [10.193, 3.639, 22.505], [10.147, 1.891, 20.551], [6.228, 6.854, 18.744], [7.753, 7.134, 22.56], [1.062, 7.134, 21.033], [8.898, 8.884, 22.135], [2.502, 7.132, 22.559], [10.146, 8.893, 20.549], [10.146, 5.392, 20.549], [1.771, 6.628, 16.663], [5.49, 5.488, 16.54], [6.208, 8.474, 16.089], [9.941, 5.015, 18.437], [2.175, 5.382, 20.746], [2.428, 0.064, 16.34], [6.312, 7.134, 21.035], [3.0, 6.558, 18.255], [6.311, 0.133, 21.034], [0.511, 6.677, 14.857], [7.425, 5.383, 20.749], [10.193, 7.139, 22.506], [0.127, 7.032, 18.121], [3.647, 1.883, 22.137], [4.897, 1.889, 20.552], [4.942, 3.638, 22.508], [4.943, 0.135, 22.507], [4.896, 5.392, 20.551], [9.824, 4.482, 14.602], [6.434, 9.259, 13.116], [4.491, 8.695, 14.473], [6.942, 7.207, 11.909], [7.284, 0.511, 14.947], [2.268, 2.051, 15.553], [2.948, 5.311, 12.528], [1.58, 8.727, 16.793], [2.304, 1.632, 12.894]]}, "run_times": ["melt and quench of 2 cells with the learned potential PET-MAD, 64 runs (153 atoms): 2,078 to 5,791 s each on 4 vCPUs (AMD EPYC, Intel Xeon).", "r²SCAN relaxation, 127 runs (153 atoms): 92 to 796 s each on 16 vCPUs (AMD EPYC, Intel Xeon).", "HSE06 single point, 4 runs (153 atoms): 467 to 1,190 s each on 16 vCPUs (AMD EPYC, Intel Xeon)."]}